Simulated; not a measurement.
{"formula": "Zn2ScAsO6", "space_group": "C2/c", "property": "electric field gradients and quadrupole couplings", "method": {"name": "r²SCAN", "program": "dft", "known_error": "In our tests on 74 crystals, 83 quadrupole couplings of various elements lay typically 10% from the measured ones, and within 25% four times in five, though small ones can be far off."}, "notes": ["The gradients are for atoms at rest. Vzz is the tensor's principal value of largest size. A coupling is the size of eQVzz/h, for the isotope's tabulated quadrupole moment Q (Stone, IAEA, INDC(NDS)-0833, 2021). A site's number counts its element's sites in the structure's order.", "The remaining notes are on the crystal's structure and ground state.", "The gap in r²SCAN is typically 20 to 30% too narrow, by our tests."], "caution": "Some of these results are doubtful; see the notes after them.", "values": {"sites": {"Zn": {"Vzz_1e21_V_per_m2": -1.88, "asymmetry": 0.94, "isotope": "67Zn", "quadrupole_coupling_size_MHz": 5.53, "highest_NQR_line_MHz": 1.48}, "Sc": {"Vzz_1e21_V_per_m2": 5.23, "asymmetry": 0.12, "isotope": "45Sc", "quadrupole_coupling_size_MHz": 27.8, "highest_NQR_line_MHz": 5.95}, "As": {"Vzz_1e21_V_per_m2": -4.45, "asymmetry": 0.86, "Vzz_axis": "towards a neighbouring O", "isotope": "75As", "quadrupole_coupling_size_MHz": 33.4, "highest_NQR_line_MHz": 18.7}, "O1": {"Vzz_1e21_V_per_m2": 11.7, "asymmetry": 0.45, "isotope": "17O", "quadrupole_coupling_size_MHz": 7.23, "highest_NQR_line_MHz": 2.09}, "O2": {"Vzz_1e21_V_per_m2": 6.75, "asymmetry": 0.55, "isotope": "17O", "quadrupole_coupling_size_MHz": 4.18, "highest_NQR_line_MHz": 1.19}, "O3": {"Vzz_1e21_V_per_m2": 12.1, "asymmetry": 0.83, "isotope": "17O", "quadrupole_coupling_size_MHz": 7.47, "highest_NQR_line_MHz": 2.03}}}, "structure": {"cell": {"a": 9.405, "b": 8.926, "c": 5.298, "beta": 97.2}, "sites": [["Zn", "8f", 0.1794, 0.0943, 0.295], ["Sc", "4e", 0, 0.4072, 0.25], ["As", "4e", 0, 0.7702, 0.25], ["O", "8f", 0.1019, 0.2495, 0.0615], ["O", "8f", 0.1092, 0.3991, 0.6298], ["O", "8f", 0.1235, 0.0995, 0.6406]], "relaxed_in": "r²SCAN", "starting_structure": "a calculated one from the Alexandria database"}, "ground_state": {"method": "r²SCAN", "program": "dft", "energy_above_hull_meV_per_atom": 70, "magnetic_order": "none"}, "notes_on_the_results": {"notes": ["By Löwdin's projections, As's p orbital along the axis of Vzz holds 0.66 electrons, and the two across it 0.66 each on average. These counts move charge from anions to cations, so they compare only between sites with like neighbours, and to about 0.03 electron. In our tests an imbalance of under 0.2 electron followed the gradient poorly.", "Where the asymmetry is near 1, Vzz's sign and axis say little."]}, "run_times": {"this_property": ["r²SCAN single point with electric field gradients (20 atoms, 180 k-points): 9 s on 16 vCPUs (AMD EPYC).", "r²SCAN single point (20 atoms, 180 k-points): 13 s on 16 vCPUs (AMD EPYC).", "Together these used 5.9 vCPU-minutes."]}}